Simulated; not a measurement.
{"formula": "BaUO4", "space_group": "Pbcm", "property": "phonon spectrum", "method": {"name": "harmonic phonons by finite displacements in r²SCAN", "program": "The DFT code for the forces and phonopy 4.13 for the interpolation, with our own scripts for the force constants and sums", "known_error": "In our tests of r²SCAN on insulators without moments, the highest optical frequency at Γ, without any longitudinal shift, was typically 1.3% from the measured one (91 crystals) and the entropy at 298 K 1.2% (62), with nine in ten within about 6 and 4%, but one soft polar mode was 30% too low."}, "notes": ["The force constants are from frozen waves at 8 distinct wavevectors, on a superlattice that is at least 11 Å across.", "The LO–TO splitting is from Born charges and ε∞ found by perturbation theory with r²SCAN.", "The optical frequencies at Γ are without the shift of the longitudinal modes.", "The sums over the modes are given whether or not the crystal survives to each temperature, and leave out anharmonicity and thermal expansion.", "An instability between the calculated wavevectors could be missed, as could a weak one to a uniform strain.", "The Debye temperature is that of a Debye spectrum with the same mean frequency, and can lie far from the usual one, which rests on the sound waves.", "The dispersion's lines are in the reciprocal axes of the conventional cell, and run from Γ up to the wave that doubles the primitive cell. A point with * is interpolated, which is least sure for the lowest branches, and can make a real mode imaginary. At ζ = 0 the longitudinal modes have their shift for that direction.", "Wavevectors q are in the reciprocal axes of the conventional cell.", "The vibrations are calculated without spin–orbit coupling, which can shift them with such heavy atoms.", "The remaining notes are on the crystal's structure and ground state.", "Where empty 5f levels set the gap, that in r²SCAN can be far narrower than a hybrid functional's, and we haven't tested it against measurement.", "With spin–orbit coupling a gap in r²SCAN is usually too narrow, so it needn't be nearer the real one than the gap without."], "values": {"has_imaginary_modes": false, "highest_frequency_cm-1": 812, "optical_frequencies_at_gamma_cm-1": [56, 62, 70, 71, 73, 77, 87, 91, 97, 98, 100, 101, 105, 109, 112, 112, 120, 121, 145, 158, 162, 162, 176, 191, 194, 203, 207, 218, 224, 230, 230, 232, 241, 243, 247, 249, 250, 253, 257, 263, 285, 286, 290, 296, 298, 315, 344, 345, 356, 361, 374, 375, 376, 381, 404, 412, 438, 441, 492, 505, 506, 651, 677, 704, 705, 716, 730, 743, 755], "highest_longitudinal_frequency_at_gamma_cm-1": 812, "frequencies_at_zone_boundary_cm-1": {"q = (0, 1/2, 0)": [42, 42, 45, 45, 79, 79, 81, 81, 88, 88, 92, 92, 96, 96, 106, 106, 113, 113, 122, 122, 130, 130, 133, 133, 177, 177, 186, 186, 207, 207, 213, 213, 227, 227, 239, 239, 241, 241, 249, 249, 272, 272, 277, 277, 308, 308, 314, 314, 337, 337, 344, 344, 358, 358, 362, 362, 385, 385, 438, 438, 509, 509, 537, 537, 665, 665, 714, 714, 729, 729, 750, 750], "q = (0, 0, 1/2)": [43, 43, 50, 50, 67, 67, 77, 77, 86, 86, 92, 92, 98, 98, 108, 108, 108, 108, 130, 130, 136, 136, 144, 144, 172, 172, 181, 181, 197, 197, 209, 209, 233, 233, 239, 239, 248, 248, 254, 254, 269, 269, 291, 291, 295, 295, 307, 307, 345, 345, 355, 355, 357, 357, 368, 368, 374, 374, 410, 410, 508, 508, 548, 548, 691, 691, 701, 701, 734, 734, 745, 745], "q = (1/2, 0, 1/2)": [45, 45, 60, 60, 78, 78, 79, 79, 86, 86, 88, 88, 100, 100, 111, 111, 118, 118, 125, 125, 135, 135, 140, 140, 172, 172, 187, 187, 191, 191, 198, 198, 213, 213, 215, 215, 246, 246, 272, 272, 282, 282, 292, 292, 306, 306, 306, 306, 333, 333, 349, 349, 363, 363, 366, 366, 380, 380, 415, 415, 468, 468, 472, 472, 699, 699, 738, 738, 740, 740, 764, 764], "q = (1/2, 0, 0)": [50, 52, 57, 63, 67, 67, 75, 77, 83, 85, 86, 86, 88, 97, 102, 106, 109, 123, 125, 128, 138, 139, 159, 159, 168, 174, 185, 190, 193, 200, 203, 205, 218, 219, 219, 227, 229, 246, 249, 252, 253, 282, 291, 296, 300, 303, 309, 310, 318, 339, 342, 350, 359, 359, 364, 388, 403, 404, 419, 439, 443, 443, 464, 480, 690, 704, 706, 730, 737, 746, 755, 802], "q = (0, 1/2, 1/2)": [55, 55, 55, 55, 74, 74, 74, 74, 98, 98, 98, 98, 103, 103, 103, 103, 122, 122, 122, 122, 130, 130, 130, 130, 176, 176, 176, 176, 193, 193, 193, 193, 236, 236, 236, 236, 264, 264, 264, 264, 273, 273, 273, 273, 315, 315, 315, 315, 337, 337, 337, 337, 368, 368, 368, 368, 379, 379, 379, 379, 533, 533, 533, 533, 693, 693, 693, 693, 741, 741, 741, 741], "q = (1/2, 1/2, 0)": [60, 60, 62, 62, 75, 75, 76, 76, 89, 89, 90, 90, 92, 92, 108, 108, 121, 121, 122, 122, 128, 128, 137, 137, 176, 176, 193, 193, 201, 201, 205, 205, 208, 208, 221, 221, 233, 233, 261, 261, 278, 278, 282, 282, 314, 314, 323, 323, 338, 338, 340, 340, 360, 360, 362, 362, 383, 383, 437, 437, 460, 460, 463, 463, 698, 698, 729, 729, 751, 751, 759, 759], "q = (1/2, 1/2, 1/2)": [61, 61, 61, 61, 78, 78, 78, 78, 94, 94, 94, 94, 102, 102, 102, 102, 118, 118, 118, 118, 137, 137, 137, 137, 176, 176, 176, 176, 194, 194, 194, 194, 213, 213, 213, 213, 263, 263, 263, 263, 292, 292, 292, 292, 308, 308, 308, 308, 336, 336, 336, 336, 370, 370, 370, 370, 384, 384, 384, 384, 474, 474, 474, 474, 724, 724, 724, 724, 747, 747, 747, 747]}, "dispersion_cm-1": {"(ζ, 0, 0)": {"ζ = 0": [0, 0, 0, 56, 62, 70, 71, 73, 77, 87, 91, 97, 100, 101, 102, 105, 109, 112, 112, 120, 137, 158, 162, 162, 168, 183, 191, 194, 203, 207, 218, 224, 230, 230, 232, 241, 243, 247, 249, 250, 253, 257, 263, 285, 286, 291, 296, 298, 315, 344, 345, 356, 370, 374, 375, 376, 404, 409, 412, 438, 441, 492, 505, 506, 651, 677, 703, 716, 730, 743, 755, 812], "ζ = 1/4*": [25, 33, 57, 57, 65, 73, 74, 78, 79, 80, 86, 87, 92, 98, 99, 105, 109, 116, 121, 125, 136, 159, 161, 162, 165, 175, 189, 194, 203, 204, 210, 215, 216, 223, 227, 229, 235, 246, 249, 250, 253, 273, 276, 292, 293, 300, 302, 302, 318, 342, 343, 353, 366, 366, 370, 382, 404, 407, 415, 438, 441, 474, 484, 486, 673, 692, 704, 723, 735, 744, 755, 807], "ζ = 1/2": [50, 52, 57, 63, 67, 67, 75, 77, 83, 85, 86, 86, 88, 97, 102, 106, 109, 123, 125, 128, 138, 139, 159, 159, 168, 174, 185, 190, 193, 200, 203, 205, 218, 219, 219, 227, 229, 246, 249, 252, 253, 282, 291, 296, 300, 303, 309, 310, 318, 339, 342, 350, 359, 359, 364, 388, 403, 404, 419, 439, 443, 443, 464, 480, 690, 704, 706, 730, 737, 746, 755, 802]}, "(0, ζ, 0)": {"ζ = 0": [0, 0, 0, 56, 63, 70, 71, 73, 77, 87, 91, 98, 100, 101, 103, 105, 109, 112, 112, 120, 121, 145, 158, 162, 162, 176, 191, 194, 205, 207, 218, 224, 230, 230, 232, 241, 243, 249, 250, 251, 253, 263, 285, 286, 290, 292, 298, 303, 315, 344, 345, 356, 361, 374, 375, 376, 381, 404, 438, 441, 492, 505, 506, 576, 651, 677, 705, 716, 730, 734, 743, 755], "ζ = 1/4*": [20, 23, 49, 58, 61, 70, 76, 76, 85, 85, 92, 96, 97, 102, 108, 110, 110, 113, 113, 115, 119, 140, 151, 153, 171, 175, 183, 198, 199, 208, 216, 222, 227, 228, 229, 241, 241, 245, 250, 259, 260, 265, 276, 282, 300, 301, 308, 314, 319, 342, 344, 349, 356, 365, 372, 381, 384, 390, 438, 439, 506, 506, 508, 564, 655, 674, 708, 716, 730, 732, 745, 754], "ζ = 1/2": [42, 42, 45, 45, 79, 79, 81, 81, 88, 88, 92, 92, 96, 96, 106, 106, 113, 113, 122, 122, 130, 130, 133, 133, 177, 177, 186, 186, 207, 207, 213, 213, 227, 227, 239, 239, 241, 241, 249, 249, 272, 272, 277, 277, 308, 308, 314, 314, 337, 337, 344, 344, 358, 358, 362, 362, 385, 385, 438, 438, 509, 509, 537, 537, 665, 665, 714, 714, 729, 729, 750, 750]}, "(0, 0, ζ)": {"ζ = 0": [0, 0, 0, 56, 62, 70, 71, 73, 77, 91, 92, 97, 98, 100, 101, 105, 109, 112, 117, 120, 121, 145, 158, 162, 162, 176, 191, 194, 203, 207, 218, 226, 230, 230, 232, 241, 243, 247, 249, 252, 257, 263, 285, 286, 289, 290, 296, 298, 315, 344, 345, 356, 361, 374, 375, 376, 381, 409, 412, 438, 492, 505, 506, 589, 677, 703, 705, 705, 716, 730, 743, 755], "ζ = 1/4*": [23, 24, 51, 61, 62, 63, 74, 74, 76, 92, 94, 96, 97, 97, 101, 103, 110, 118, 119, 122, 125, 143, 149, 164, 165, 170, 188, 193, 196, 201, 207, 217, 231, 236, 238, 244, 246, 248, 253, 256, 258, 261, 287, 289, 290, 298, 301, 308, 318, 343, 350, 354, 358, 371, 371, 373, 379, 409, 409, 411, 502, 507, 519, 577, 681, 701, 702, 703, 724, 735, 741, 752], "ζ = 1/2": [43, 43, 50, 50, 67, 67, 77, 77, 86, 86, 92, 92, 98, 98, 108, 108, 108, 108, 130, 130, 136, 136, 144, 144, 172, 172, 181, 181, 197, 197, 209, 209, 233, 233, 239, 239, 248, 248, 254, 254, 269, 269, 291, 291, 295, 295, 307, 307, 345, 345, 355, 355, 357, 357, 368, 368, 374, 374, 410, 410, 508, 508, 548, 548, 691, 691, 701, 701, 734, 734, 745, 745]}}, "density_of_states": {"bin_width_cm-1": 50, "percent_of_modes": [2, 17, 14, 9, 11, 10, 10, 9, 3, 3, 2, 0, 0, 2, 7, 2, 0]}, "mean_frequency_cm-1": 282, "mean_frequency_by_element_cm-1": {"Ba": 96, "U": 162, "O": 358}, "debye_temperature_of_the_mean_frequency_K": 541, "widest_gap_cm-1": 62, "branch_groups": [{"branches": 64, "range_cm-1": [0, 589], "kinetic_energy_percent": {"O": 63, "Ba": 19, "U": 18}}, {"branches": 8, "range_cm-1": [651, 812], "kinetic_energy_percent": {"O": 94}}], "zero_point_energy_meV_per_atom": 52.4, "vibrational_free_energy_meV_per_atom": {"50 K": 52, "100 K": 49, "200 K": 35, "298 K": 12, "600 K": -96, "1000 K": -297}, "vibrational_entropy_J_per_K_mol_atoms": {"50 K": 2.7, "100 K": 8.3, "200 K": 18.4, "298 K": 26.1, "600 K": 41.8, "1000 K": 54.1}, "isochoric_heat_capacity_J_per_K_mol_atoms": {"50 K": 5.2, "100 K": 11.1, "200 K": 17.8, "298 K": 20.8, "600 K": 23.6, "1000 K": 24.5}, "isochoric_specific_heat_at_298_K_J_per_g_K": 0.283, "mean_on_site_force_constant_N_per_m": {"Ba": 90, "U": 656, "O": 154}, "rms_displacement_along_one_axis_at_298_K_Å": {"Ba": 0.093, "U": 0.064, "O": 0.105}, "rms_displacement_along_one_axis_at_0_K_Å": {"Ba": 0.038, "U": 0.026, "O": 0.063}, "rms_displacement_by_axis_at_298_K_Å": {"Ba": {"a": 0.094, "b": 0.091, "c": 0.093}, "U": {"a": 0.069, "b": 0.063, "c": 0.06}, "O": {"a": 0.101, "b": 0.108, "c": 0.105}}}, "measured": ["Measured: heat capacity 137 J/(mol K) (300 K).", "Measured: heat capacity 144.2 J/(mol K), or 24.04 J/(K·mol of atoms) (orthorhombic, 300 K, adiabatic calorimetry).", "Measured: standard entropy 177.8 J/(mol K), or 29.64 J/(K·mol of atoms) (298.15 K, adiabatic calorimetry).", "Measured: standard entropy 168.7 J/(mol K) (298 K)."], "structure": {"cell": {"a": 5.795, "b": 8.146, "c": 8.249}, "sites": [["Ba", "4d", 0.4798, 0.1963, 0.25], ["U", "4a", 0, 0, 0], ["O", "4c", 0.1497, 0.25, 0], ["O", "4d", 0.1205, 0.527, 0.25], ["O", "8e", 0.2944, 0.5756, 0.5697]], "relaxed_in": "r²SCAN", "starting_structure": "a calculated one from the Materials Project"}, "ground_state": {"method": "r²SCAN", "program": "dft", "energy_above_hull_meV_per_atom": 0, "magnetic_order": "none"}, "notes_on_the_results": {"notes": ["The zone's boundary is listed only where a wave doubles the cell. The softest mode there has 47% of its kinetic energy on U, 37% on Ba and 16% on O, and moves the atoms mostly along a. O moves furthest."]}, "run_times": {"this_property": ["r²SCAN single point (24 atoms, 64 k-points): 43 s on 4 vCPUs (AMD EPYC).", "r²SCAN single point, 92 runs: from 15 s (24 atoms, 64 k-points) to 49 s (48 atoms, 32 k-points) on 16 vCPUs (AMD EPYC), summing to 49 min.", "r²SCAN DFPT permittivity and Born charges with their ground state (24 atoms, 48 k-points, 192-point k-mesh for the field's response in a reduced basis): 4.3 min on 16 vCPUs (AMD EPYC).", "phonopy, phonon spectrum and thermal properties from given force constants (24 atoms): 7 s on 4 vCPUs (Intel Xeon).", "phonopy, phonon density of states from given force constants (24 atoms): 2 s on 4 vCPUs (Intel Xeon).", "phonopy, phonon dispersion from given force constants (24 atoms): 2 s on 4 vCPUs (Intel Xeon).", "Together these used 14 vCPU-hours."]}}